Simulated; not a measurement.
{"formula": "C", "crystal": "diamond", "space_group": "Fd-3m", "property": "how much a point defect lowers the lattice thermal conductivity", "of": {"defect": "Y on C's site", "site": "8a (0.125, 0.125, 0.125)", "charge": -1, "unpaired_electrons": 0, "guest's_distance_from_that_site_in_r²SCAN_Å": 0.0, "masses_amu": {"Y": 88.9, "C": 12.0}, "1e20_per_cm3_as_percent_of_the_atoms": 0.056}, "series": ["Defects on C's site in diamond, at a charge of −1, as scatterers of heat", "Y on C's site in diamond, at each charge, as a scatterer of heat", "Y on C's site in different crystals, at a charge of −1, as a scatterer of heat"], "method": {"programs": "VASP 6.6.1 for the forces, phono3py 4.13 for three-phonon scattering and the Boltzmann equation, FourPhonon 1.3 for four-phonon scattering, and our own scripts for the sum over the three lowest branches, isotope scattering (by Tamura's formula), relaxations, force constants and T-matrix", "steps": ["The defect's spin and starting structure were taken from a separate search of ours in VASP, among several structures. By that search's energies in r²SCAN, set against HSE06's band edges, this is its stable charge for Fermi levels from 2.48 to 5.3 eV above the valence-band top, in a gap of 5.3 eV.", "It was relaxed in r²SCAN in supercells of 64 and 216 sites, and from r²SCAN's structure in HSE06 and in PBEsol in 64, each at that method's own lattice constants, in a uniform background charge. Since one k-point can distort a defect in the small supercell, r²SCAN relaxed it there with 4 symmetric ones, and the force that one alone then leaves was taken out of the other two methods' relaxations. Its distances and stretching constants are given for the large supercell in r²SCAN, and for the small one in the other two.", "In each of those, force constants were calculated for the guest and its first neighbours, and for any far-moved or spin-bearing atoms and their neighbours, by moves of ±0.02 Å, with symmetry used for equivalent atoms. HSE06 and PBEsol take the change from the small supercell to the large one from r²SCAN. Further out, to about 7 Å, the change in the force constants comes from the defect's strain and the pure crystal's third-order constants.", "Each phonon's rate of scattering is the T-matrix's, which holds to all orders for one defect in an endless crystal (after Mingo and others, 2010). It's averaged over the defect's orientations, multiplied by the concentration, and added to the phonon's other rates. A rate that is given for a frequency is a weighted mean over the phonons within about 12% of it, each scaled to it as the fourth power (or within about 20% and as the square, for the pure crystal's). So near a sharp resonance it can be far from the rate at that very frequency. Mass and bonds interfere, so their separate parts don't add up to the whole. A resonance here is a frequency at which one scattering channel's phase shift rises through an odd multiple of π/2, where that channel scatters as strongly as it can. It may be sharp or very broad, and is counted only if the shift goes on by at least 0.1π before it falls back. The shifts are found with the crystal's spectrum smoothed over about 0.2% of its highest frequency, so a resonance that needs a sharper feature of that spectrum, such as a flat band's edge, isn't counted. In 200 tests on coarser grids of frequencies and wavevectors, 96% gave the same result within 3%. In the others the lowest resonance moved by up to 60%, or was found on only one grid.", "The pure crystal was relaxed in each method, at 0 K and with no thermal expansion. HSE06's was relaxed in r²SCAN with the hybrid's change in the forces and stress added, as found in a supercell of 64 atoms.", "Its harmonic force constants come from moving each atom by ±0.02 Å, in r²SCAN in a supercell of 216 atoms. HSE06's and PBEsol's are those, plus the method's own difference from r²SCAN in 64 atoms. Each supercell has one k-point, away from Γ, and a cutoff of 420 eV.", "Its third- and fourth-order constants were fitted to the forces in small, randomly shaken supercells, in r²SCAN and in PBEsol. HSE06 has no fit of its own. It takes r²SCAN's, with the third order multiplied by 1.06, the ratio of the two methods' cubic forces in one shaken supercell.", "The conductivity is the lattice's alone, with three-phonon, four-phonon and natural isotope scattering, and is a mean over directions unless one is named. Relaxation times were summed over a mesh of 29,791 wavevectors, except in the three lowest branches, which our own script summed over 6,000 distinct ones that crowd towards Γ. There the three- and four-phonon rates are interpolated, with the three-phonon ones near Γ calculated on meshes two and four times as fine. For longer waves than were calculated, both are taken to fall as the square of the frequency. What the full solution of the Boltzmann equation adds to the relaxation times' result was taken from a mesh of 9,261 wavevectors, and the tunnelling between branches was added."], "known_error": "This method missed our pass mark against measurements at 300 K. For 11 impurities that give few free carriers, r²SCAN's added thermal resistivity is typically off by a factor of 1.6, either way, where the mark was 1.5. The worst three are off by 2.5 to 3, and the conductivity itself typically by 22%. Of 21 pairs of their samples that differ clearly, 15 are in the right order. A twelfth impurity gave no result. It's much worse for dopants that give free carriers. For five in Si, 3C-SiC and GaN, the measured added resistivity is typically four times r²SCAN's, and can be far more, probably because the carriers' own scattering is left out. So these values aren't those of a crystal with that many free carriers. The change in the force constants is cut off beyond the nearest atoms, in every method alike. Against r²SCAN's own forces for a frozen sound wave, on ten dopants, that put the bonds' part of the scattering off by about 10% in the middle of the acoustic band, and by a typical factor of 1.5 (2.7 at worst) at the lowest frequencies tested, either way. Against published calculations of 12 defects, r²SCAN's added resistivity is within 40% for nine. For three shallow dopants it's about two to four times smaller than theirs, which we haven't explained."}, "results": {"r²SCAN": {"mean_conductivity_at_300_K_without_free_carriers_W_per_m_K": {"pure": 2250, "1e17 per cm³": 2220, "1e18 per cm³": 2070, "1e19 per cm³": 1340, "1e20 per cm³": 393, "1e21 per cm³": 87.5}, "defects_per_cm3_that_lower_it_by": {"a tenth": 1.3e+18, "half": 1.6e+19}, "with_1e20_defects_per_cm3": {"fall_at_300_K_percent": 83, "added_thermal_resistivity_at_300_K_m_K_per_kW": 2.1, "conductivity_at_300_K_with_part_of_the_scattering_W_per_m_K": {"the change of mass alone": 541, "the change of the bonds alone": 424}, "other_conductivities_W_per_m_K": {"at 200 K": {"pure": 4770, "with_defects": 477}, "at 400 K": {"pure": 1540, "with_defects": 379}, "at 600 K": {"pure": 964, "with_defects": 350}, "with boundaries that limit free paths to 20 nm, at 300 K": {"pure": 77.9, "with_defects": 59.0}, "with boundaries that limit free paths to 100 nm, at 300 K": {"pure": 314, "with_defects": 149}, "with boundaries that limit free paths to 1000 nm, at 300 K": {"pure": 1220, "with_defects": 263}}, "below_which_half_of_the_heat_is_carried_by_relaxation_times_at_300_K": {"frequency_THz": {"pure": 14}, "free_path_nm": {"pure": 500}}, "mean_scattering_rates_of_phonons_at_300_K_per_ns": {"4 THz": {"by_their_mass_alone": 2.7, "in_the_pure_crystal": 4.3}, "6 THz": {"by_their_mass_alone": 29, "in_the_pure_crystal": 8.7}, "8 THz": {"by_their_mass_alone": 410, "in_the_pure_crystal": 13}, "12 THz": {"by_their_mass_alone": 160, "in_the_pure_crystal": 19}, "16 THz": {"by_their_mass_alone": 67, "in_the_pure_crystal": 21}, "24 THz": {"by_their_mass_alone": 76, "in_the_pure_crystal": 40}}}, "lowest_resonance": {"frequency_THz": 3.8}, "the_guest's_neighbours": [{"to": "4 C", "distance_Å": 1.98, "stretching_constant_eV_per_Å2": 27.9}], "C's_neighbours_in_the_pure_crystal": [{"to": "4 C", "distance_Å": 1.54, "stretching_constant_eV_per_Å2": 13.8}], "principal_stiffnesses_against_moving_that_atom_alone_eV_per_Å2": {"Y": [34.7, 34.7, 34.7], "C in the pure crystal": [46.2, 46.2, 46.2]}}, "HSE06": {"mean_conductivity_at_300_K_without_free_carriers_W_per_m_K": {"pure": 2510, "1e17 per cm³": 2480, "1e18 per cm³": 2300, "1e19 per cm³": 1490, "1e20 per cm³": 429, "1e21 per cm³": 92.8}, "defects_per_cm3_that_lower_it_by": {"a tenth": 1.3e+18, "half": 1.5e+19}, "with_1e20_defects_per_cm3": {"fall_at_300_K_percent": 83, "added_thermal_resistivity_at_300_K_m_K_per_kW": 1.9, "conductivity_at_300_K_with_part_of_the_scattering_W_per_m_K": {"the change of mass alone": 584, "the change of the bonds alone": 464}, "other_conductivities_W_per_m_K": {"at 200 K": {"pure": 5440, "with_defects": 509}, "at 400 K": {"pure": 1700, "with_defects": 418}, "at 600 K": {"pure": 1060, "with_defects": 389}, "with boundaries that limit free paths to 20 nm, at 300 K": {"pure": 79.3, "with_defects": 60.8}, "with boundaries that limit free paths to 100 nm, at 300 K": {"pure": 323, "with_defects": 156}, "with boundaries that limit free paths to 1000 nm, at 300 K": {"pure": 1300, "with_defects": 284}}, "below_which_half_of_the_heat_is_carried_by_relaxation_times_at_300_K": {"frequency_THz": {"pure": 14}, "free_path_nm": {"pure": 580}}, "mean_scattering_rates_of_phonons_at_300_K_per_ns": {"4 THz": {"by_their_mass_alone": 2.5, "in_the_pure_crystal": 3.3}, "6 THz": {"in_the_pure_crystal": 6.9}, "8 THz": {"by_their_mass_alone": 350, "in_the_pure_crystal": 11}, "12 THz": {"in_the_pure_crystal": 17}, "16 THz": {"by_their_mass_alone": 69, "in_the_pure_crystal": 19}, "24 THz": {"by_their_mass_alone": 75, "in_the_pure_crystal": 38}}}, "lowest_resonance": {"frequency_THz": 3.7}, "the_guest's_neighbours": [{"to": "4 C", "distance_Å": 1.96, "stretching_constant_eV_per_Å2": 29.7}], "C's_neighbours_in_the_pure_crystal": [{"to": "4 C", "distance_Å": 1.53, "stretching_constant_eV_per_Å2": 15.6}], "principal_stiffnesses_against_moving_that_atom_alone_eV_per_Å2": {"Y": [35.0, 35.0, 35.0], "C in the pure crystal": [48.9, 48.9, 48.9]}}, "PBEsol": {"mean_conductivity_at_300_K_without_free_carriers_W_per_m_K": {"pure": 2220, "1e17 per cm³": 2200, "1e18 per cm³": 2050, "1e19 per cm³": 1350, "1e20 per cm³": 397, "1e21 per cm³": 84.8}, "defects_per_cm3_that_lower_it_by": {"a tenth": 1.4e+18, "half": 1.7e+19}, "with_1e20_defects_per_cm3": {"fall_at_300_K_percent": 82, "added_thermal_resistivity_at_300_K_m_K_per_kW": 2.1, "conductivity_at_300_K_with_part_of_the_scattering_W_per_m_K": {"the change of mass alone": 542, "the change of the bonds alone": 422}, "other_conductivities_W_per_m_K": {"at 200 K": {"pure": 4770, "with_defects": 469}, "at 400 K": {"pure": 1510, "with_defects": 385}, "at 600 K": {"pure": 934, "with_defects": 354}, "with boundaries that limit free paths to 20 nm, at 300 K": {"pure": 79.5, "with_defects": 60.5}, "with boundaries that limit free paths to 100 nm, at 300 K": {"pure": 319, "with_defects": 153}, "with boundaries that limit free paths to 1000 nm, at 300 K": {"pure": 1210, "with_defects": 272}}, "below_which_half_of_the_heat_is_carried_by_relaxation_times_at_300_K": {"frequency_THz": {"pure": 14}, "free_path_nm": {"pure": 490}}, "mean_scattering_rates_of_phonons_at_300_K_per_ns": {"4 THz": {"by_their_mass_alone": 2.9, "in_the_pure_crystal": 4.1}, "6 THz": {"in_the_pure_crystal": 8.2}, "8 THz": {"by_their_mass_alone": 480, "in_the_pure_crystal": 13}, "12 THz": {"in_the_pure_crystal": 19}, "16 THz": {"by_their_mass_alone": 65, "in_the_pure_crystal": 22}, "24 THz": {"by_their_mass_alone": 79, "in_the_pure_crystal": 42}}}, "lowest_resonance": {"frequency_THz": 3.5}, "the_guest's_neighbours": [{"to": "4 C", "distance_Å": 1.97, "stretching_constant_eV_per_Å2": 28.2}], "C's_neighbours_in_the_pure_crystal": [{"to": "4 C", "distance_Å": 1.54, "stretching_constant_eV_per_Å2": 14.2}], "principal_stiffnesses_against_moving_that_atom_alone_eV_per_Å2": {"Y": [33.3, 33.3, 33.3], "C in the pure crystal": [45.1, 45.1, 45.1]}}}, "structure": {"host": {"cell_in_Å": {"r²SCAN": {"a": 3.561}, "HSE06": {"a": 3.543}, "PBEsol": {"a": 3.555}}, "sites_in_r²SCAN": [["C", "8a", 0.125, 0.125, 0.125]], "origin_choice": 2, "starting_structure": "a measured one from the Crystallography Open Database"}, "the_guest's_place_in_r²SCAN_as_fractions_of_the_cell": [0.125, 0.125, 0.125], "nearby_atoms_in_r²SCAN_in_Å_from_the_guest_with_x_along_a_and_y_in_the_plane_of_a_and_b": [["Y", 0.0, 0.0, 0.0], ["C", 1.14, -1.14, 1.14], ["C", 1.14, 1.14, -1.14], ["C", -1.14, 1.14, 1.14], ["C", -1.14, -1.14, -1.14], ["C", -0.04, 1.83, 1.83], ["C", -0.04, -1.83, -1.83], ["C", -1.83, -1.83, -0.04], ["C", -1.83, 0.04, 1.83], ["C", 1.83, 1.83, -0.04], ["C", 1.83, 0.04, -1.83], ["C", 0.04, 1.83, -1.83], ["C", -1.83, -0.04, -1.83], ["C", -1.83, 1.83, 0.04], ["C", 0.04, -1.83, 1.83], ["C", 1.83, -1.83, 0.04], ["C", 1.83, -0.04, 1.83]]}, "notes": {"on all the methods": ["These values are for this defect alone, spread at random, with no clusters or precipitates. The higher concentrations may be far more than the crystal can dissolve.", "A charged defect comes with free carriers or with other defects that balance its charge, and their own scattering is left out, as is any heat that carriers conduct. For a shallow dopant, the free carriers can scatter more than the dopant does.", "Spin–orbit coupling is left out.", "In r²SCAN, the added resistivity at 1e20 per cm³ changes by 0.96% without the finest mesh of wavevectors, by relaxation times.", "In the small supercell, one k-point leaves a force of up to 0.83 eV/Å in r²SCAN on the structure that was relaxed with several. So the defect feels its periodic images strongly there, and the other methods' differences from r²SCAN are less sure.", "The pure crystal's own force constants and scattering rates were calculated once beforehand, in 65 core-hours, which the runs below leave out.", "VASP prints its BRMIX warning once in a charged cell's first, rough run, since that starts from neutral atoms' density. That one is harmless."], "on r²SCAN": ["Left free, it lost some of the symmetry of r²SCAN's structure in the small supercell, but gained only 3 meV by that. The single k-point lacks that symmetry too and is the likely cause, so it was relaxed again with the symmetry held, and that is the structure used."], "on PBEsol": ["Left free, it lost some of the symmetry of r²SCAN's structure in the small supercell, but gained only 1 meV by that. The single k-point lacks that symmetry too and is the likely cause, so it was relaxed again with the symmetry held, and that is the structure used."]}, "run_times": ["r²SCAN relaxation in VASP (64 atoms): 333 s on 32 vCPUs (AMD EPYC).", "r²SCAN relaxation in VASP, 3 runs (64 to 216 atoms): 29 to 476 s each on 16 vCPUs (AMD EPYC, Intel Xeon).", "r²SCAN force constants in VASP, 3 runs (64 to 216 atoms): 304 to 1,659 s each on 16 vCPUs (AMD EPYC).", "the change in the force constants, and the supercell's stability, 4 runs: 2 s each on 4 vCPUs (AMD EPYC).", "the T-matrix, and the Boltzmann equation in phono3py, 3 runs: 289 to 291 s each on 16 vCPUs (Intel Xeon).", "the scattering's phase shifts, for any resonances, 3 runs: 75 to 110 s each on 16 vCPUs (AMD EPYC).", "HSE06 relaxation in VASP (64 atoms): 143 s on 16 vCPUs (Intel Xeon).", "HSE06 force constants in VASP (64 atoms): 759 s on 16 vCPUs (AMD EPYC).", "PBEsol relaxation in VASP, 2 runs (64 atoms): 28 to 54 s each on 16 vCPUs (Intel Xeon).", "PBEsol force constants in VASP (64 atoms): 141 s on 16 vCPUs (Intel Xeon)."]}